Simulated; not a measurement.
{"formula": "Mn7SiO12", "space_group": "I4_1/acd", "property": "relaxed structure and ground state", "method": {"name": "r²SCAN+D3", "program": "dft", "in_general": "The crystal is relaxed with density functional theory in a plane-wave PAW code, using r²SCAN+D3, with spin. That is r²SCAN, a meta-GGA functional, with the D3(BJ) correction for dispersion forces. DFT starts from a learned potential's guess (PET-MAD or PET-OMat) where that lies near the starting structure, and from the starting structure too where the guess goes far. A few collinear magnetic orders are tried wherever a moment survives, and the relaxation keeps the starting symmetry unless such an order lowers it. All this is at 0 K, for perfectly ordered crystals, without zero-point energy, spin–orbit coupling or a Hubbard U. D3 adds an attraction between pairs of atoms, whose strength goes by their elements and their numbers of neighbours. It is used with Becke–Johnson damping and without its three-body term. D4 has one, but its pair terms differ too, since they depend on charges and have other fitted numbers. In the binding between layers, chains or molecules, that difference outweighed the triples in about half of 38 crystals that we compared. For some elements the pairs' strength can change abruptly with the number of neighbours, which put steps of up to 75 meV per atom in the energies of their measured crystals as we scaled the cells. Such steps turned up with Cr, Mn, Fe, Co, Ni, Ge, Mo, Tc, Ru, Pd, In, Sn, W, Re, Tl and Pb, though seldom with some of them."}, "notes": ["The dispersion term of r²SCAN+D3 can change abruptly with an atom's number of neighbours. As we scaled measured crystals' cells, this put steps of up to 75 meV per atom in the energies of some with Mn. We didn't check this crystal or its elements' references for such a step. One could make its cell and energy wrong."], "caution": "Some of these results are doubtful; see the notes after them.", "values": {"volume_Å3_per_atom": 10.47, "density_g_per_cm3": 4.79, "formation_energy_eV_per_atom": -2.272, "band_gap_eV": 0.45, "least_direct_gap_eV": 0.45, "magnetic_order": "ferromagnetic", "net_spin_moment_μB_per_formula_unit": 29.0, "largest_atomic_spin_moment_μB": 4.1}, "structure": {"origin_choice": 2, "cell": {"a": 9.466, "c": 18.697}, "sites": [["Mn", "8b", 0, 0.25, 0.125], ["Mn", "16c", 0, 0, 0], ["Mn", "16e", 0.0333, 0, 0.25], ["Mn", "16f", 0.232, 0.482, 0.125], ["Si", "8a", 0, 0.25, 0.375], ["O", "32g", 0.0732, 0.1304, 0.9245], ["O", "32g", 0.1025, 0.1021, 0.6942], ["O", "32g", 0.1453, 0.0725, 0.0567]], "relaxed_in": "r²SCAN+D3", "starting_structure": "a measured one from the Crystallography Open Database", "before_relaxation": {"space_group": "I4_1/acd", "origin_choice": 2, "cell": {"a": 9.427, "c": 18.695}, "sites": [["Mn", "8b", 0, 0.25, 0.125], ["Mn", "16c", 0, 0, 0], ["Mn", "16e", 0.0337, 0, 0.25], ["Mn", "16f", 0.2326, 0.4826, 0.125], ["Si", "8a", 0, 0.25, 0.375], ["O", "32g", 0.078, 0.134, 0.9254], ["O", "32g", 0.105, 0.1003, 0.6961], ["O", "32g", 0.1452, 0.0734, 0.0568]]}}, "measured": ["Measured at an unlisted temperature: a = 9.427 Å and c = 18.695 Å (Miletich et al., Physics and Chemistry of Minerals, 1998; COD 9006542). The relaxed volume is 0.8% larger. In the measured cell, the relaxed fractional coordinates put every atom within 0.06 Å of its measured place."], "notes_on_the_results": {"notes": ["Relaxed Mn₇SiO₁₂: space group I4_1/acd, 80 atoms in the primitive cell, 10.47 Å³ per atom, 4.79 g/cm³", "Neighbours: Mn1 has 8 O (4 at 2.14 and 4 at 2.52 Å). Mn2 has 6 O (2 at 1.87, 2 at 2.00 and 2 at 2.23 Å) [MnO₆ octahedron, uneven bonds, angles 81 to 99°]. Mn3 has 6 O (2 at 1.92, 2 at 1.99 and 2 at 2.34 Å). Mn4 has 6 O (2 at 1.93, 2 at 1.95 and 2 at 2.26 Å) [MnO₆ octahedron, uneven bonds, angles 81 to 101°]. Si has 4 O at 1.62 Å [SiO₄ tetrahedron]. O1 has 1 Si at 1.62 Å and 3 Mn (1 at 2.00, 1 at 2.26 and 1 at 2.34 Å). O2 has 4 Mn at 1.92 to 2.23 Å. O3 has 4 Mn (3 at 1.87 to 1.99 and 1 at 2.52 Å). The shortest Mn–Mn distance is 3.11 Å and Mn–Si 3.33 Å.", "Formation energy: −2.272 eV per atom, from antiferromagnetic δ-Mn (space group Im-3m, not its usual form), Si (space group Fd-3m) and O₂ molecules.", "D3's coefficients for Mn aren't steady in this crystal. As its lengths go from 85% to 102%, their change moves D3's energy by 50 meV per atom, by the program s-dftd3. In our tests of HSE06+D3, crystals in which it moved by over 8 meV per atom typically came out 2% larger in volume than in r²SCAN+rVV10, and others 3% smaller. So this cell and its energy may be false.", "Magnetism: ferromagnetic, with a net moment of 29.00 μB per formula unit (μ₀M = 1.614 T). The moments within atomic spheres, whose radii are about 0.4 of each atom's shortest bond and so grow with it, are Mn1 4.10, Mn2 3.27, Mn3 3.39, Mn4 3.38, O1 0.10, O2 0.05 μB.", "This is the lowest state found from 19 collinear starts. On the structure relaxed from parallel spins, rougher runs with fewer k-points give the states these energies in meV per Mn, by the share of pairs that are opposed: parallel, 0; half of Mn1–Mn4 at 3.11 Å, half of Mn2–Mn3 at 3.13 Å and 1/4 of Mn2–Mn4 at 3.45 Å, +11.1; none of Mn1–Mn4 at 3.11 Å, all of Mn2–Mn3 at 3.13 Å and all of Mn2–Mn4 at 3.45 Å, +12.3; all of Mn1–Mn4 at 3.11 Å, half of Mn2–Mn3 at 3.13 Å and half of Mn2–Mn4 at 3.45 Å, +16.7. With each relaxed and with the full k-points, the best other state lies 8.0 meV per Mn higher. The list leaves out further states, from +16.3 up.", "Band gap (r²SCAN+D3): 0.45 eV, direct, at a point near k = (0.43, 0.43, 0). Both edges belong to the majority spin. Here k is in the reciprocal axes of the conventional cell."], "on_the_method": {"caveats": ["D3's coefficients for Mn aren't steady in this crystal. As its lengths go from 85% to 102%, their change moves D3's energy by 50 meV per atom, by the program s-dftd3. In our tests of HSE06+D3, crystals in which it moved by over 8 meV per atom typically came out 2% larger in volume than in r²SCAN+rVV10, and others 3% smaller. So this cell and its energy may be false.", "D3's coefficients change steeply with this crystal's size, which may have given it a false cell, energy, modulus or magnetic order."]}}, "run_times": {"this_calculation": ["The learned potential PET-OMat, first guess at the structure, which DFT may not use (80 atoms): 14 s on 4 vCPUs (AMD EPYC).", "r²SCAN+D3 single point, 26 runs (spin-polarised): from 20 s (80 atoms, 16 k-points, light settings) to 8.8 min (160 atoms, 32 k-points) on 16 vCPUs, summing to 34 min.", "r²SCAN+D3 relaxation, 5 runs (spin-polarised): from 60 s (80 atoms, 3×3×3 k-mesh, 6 steps) to 14 min (160 atoms, 18 k-points, 8 steps) on 16 vCPUs, summing to 23 min.", "r²SCAN+D3 single point with band energies, 3 runs (80 atoms, 64 k-points, spin-polarised): from 2.0 min (bands at 24 k-points) to 2.6 min (bands at 41 k-points) on 16 vCPUs (Intel Xeon), summing to 6.6 min.", "s-dftd3, D3 dispersion energies at several volumes (80 atoms): 1 s on 4 vCPUs (AMD EPYC).", "Together these used 17 vCPU-hours."]}}